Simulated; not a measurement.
{"formula": "WMoTe2Se2", "space_group": "P-3m1", "property": "electric field gradients and quadrupole couplings", "method": {"name": "r²SCAN+rVV10", "program": "dft", "known_error": "In our tests on 74 crystals, 83 quadrupole couplings of various elements lay typically 10% from the measured ones, and within 25% four times in five, though small ones can be far off."}, "notes": ["The gradients are for atoms at rest. Vzz is the tensor's principal value of largest size. A coupling is the size of eQVzz/h, for the isotope's tabulated quadrupole moment Q (Stone, IAEA, INDC(NDS)-0833, 2021). A site's number counts its element's sites in the structure's order.", "Spin–orbit coupling is left out, which can move the gradients at and beside W and Te. In our tests it moved some heavy elements' by next to nothing, and Bi's in Bi₂Se₃ by over half.", "We haven't compared a gradient at W with measurement, so the known error doesn't cover it.", "The remaining notes are on the crystal's structure and ground state.", "Without spin–orbit coupling, a narrow gap in r²SCAN+rVV10 of a compound of Sb, Te, Hg or Tl can be too wide as well as too narrow."], "values": {"sites": {"W": {"Vzz_1e21_V_per_m2": -20.3, "asymmetry": 0.0}, "Mo": {"Vzz_1e21_V_per_m2": -4.41, "asymmetry": 0.0, "Vzz_axis": "along c", "isotope": "95Mo", "quadrupole_coupling_size_MHz": 2.35, "highest_NQR_line_MHz": 0.705}, "Te1": {"Vzz_1e21_V_per_m2": -19.7, "asymmetry": 0.0}, "Te2": {"Vzz_1e21_V_per_m2": -19.3, "asymmetry": 0.0}, "Se1": {"Vzz_1e21_V_per_m2": -10.0, "asymmetry": 0.0}, "Se2": {"Vzz_1e21_V_per_m2": -10.3, "asymmetry": 0.0}}}, "structure": {"cell": {"a": 3.412, "c": 27.416}, "sites": [["W", "2d", "1/3", "2/3", 0.1181], ["Mo", "2d", "1/3", "2/3", 0.6319], ["Te", "2d", "1/3", "2/3", 0.3009], ["Te", "2d", "1/3", "2/3", 0.4354], ["Se", "2d", "1/3", "2/3", 0.8225], ["Se", "2d", "1/3", "2/3", 0.9412]], "relaxed_in": "r²SCAN+rVV10", "starting_structure": "a calculated one from the Alexandria database"}, "ground_state": {"method": "r²SCAN+rVV10", "program": "dft", "energy_above_hull_meV_per_atom": 35, "magnetic_order": "none"}, "notes_on_the_results": {"notes": ["By Löwdin's projections, Mo's d orbitals hold 5.51 electrons, and dxy + dx²−y² − (dxz + dyz)/2 − dz² is +0.05, with z along the axis of Vzz. These counts move charge from anions to cations, so they compare only between sites with like neighbours, and to about 0.03 electron. A positive imbalance makes Vzz more positive, but uneven p orbitals, which aren't counted, often outweigh it."]}, "run_times": {"this_property": ["r²SCAN+rVV10 single point with electric field gradients (12 atoms, 144 k-points): 29 s on 4 vCPUs (AMD EPYC).", "r²SCAN+rVV10 single point (12 atoms, 144 k-points): 31 s on 4 vCPUs (AMD EPYC).", "Together these used 4.0 vCPU-minutes."]}}